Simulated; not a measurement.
{"formula": "Ba2Au3SnSb4", "space_group": "P-4m2", "property": "Mössbauer parameters", "of": {"nucleus": "197Au"}, "method": {"name": "r²SCAN+rVV10", "program": "dft", "known_error": "Those of linear gold(I) were 11 to 38% too small, and those of square-planar gold(III) up to 1.9 mm/s off, most of all where the measured one is near zero."}, "notes": ["Spin–orbit coupling is left out, which can move the gradients at and beside Au, Sn and Sb. In our tests it moved some heavy elements' by next to nothing, and Bi's in Bi₂Se₃ by over half."], "caution": "Some of these results are doubtful; see the notes after them.", "structure": {"cell": {"a": 5.116, "c": 10.628}, "sites": [["Ba", "2g", 0, 0.5, 0.2549], ["Au", "1a", 0, 0, 0], ["Au", "2g", 0, 0.5, 0.6131], ["Sn", "1b", 0.5, 0.5, 0], ["Sb", "1c", 0.5, 0.5, 0.5], ["Sb", "1d", 0, 0, 0.5], ["Sb", "2g", 0, 0.5, 0.8707]], "relaxed_in": "r²SCAN+rVV10", "starting_structure": "a calculated one from the Alexandria database"}, "values": {"sites": {"Au1": {"isomer_shift_mm_per_s": null, "quadrupole_splitting_mm_per_s": 0.25, "Vzz_1e21_V_per_m2": 2.4, "asymmetry": 0, "Vzz_axis": "along c"}, "Au2": {"isomer_shift_mm_per_s": null, "quadrupole_splitting_mm_per_s": -0.37, "Vzz_1e21_V_per_m2": -3.5, "asymmetry": 0.02, "Vzz_axis": "along c (towards a neighbouring Sb)"}}}, "ground_state": {"method": "r²SCAN+rVV10", "program": "dft", "energy_above_hull_meV_per_atom": 87, "magnetic_order": "none"}, "notes_on_the_results": {"notes": ["The parameters are for atoms at rest. Velocities are for the γ ray of 77.3 keV. The splitting has the sign of eQVzz, for the ground level's tabulated quadrupole moment Q of +547 mb (Stone, IAEA, INDC(NDS)-0833, 2021). A site's number counts its element's sites in the structure's order.", "At Au1 the isomer shift comes out as +1.82 mm/s.", "At Au1, a coarser mesh of k-points changes the quadrupole splitting by 0.02 mm/s.", "At Au2 the isomer shift comes out as +1.78 mm/s.", "At Au2, a coarser mesh of k-points changes the quadrupole splitting by 0.03 mm/s.", "By Löwdin's projections in the DFT code, Au1's d orbitals hold 9.74 electrons, and dxy + dx²−y² − (dxz + dyz)/2 − dz² is 0.00, with z along the axis of Vzz; Au2's d orbitals hold 9.65 electrons, and dxy + dx²−y² − (dxz + dyz)/2 − dz² is −0.02, with z along the axis of Vzz. These counts move charge from anions to cations, so they compare only between sites with like neighbours, and to about 0.03 electron. A positive imbalance makes Vzz more positive, but uneven p orbitals, which aren't counted, often outweigh it.", "The isomer shift is against a source in Pt, from the density at the nucleus by a straight line that is fitted to the measured shifts of 12 sites. It misses those by nearly a fifth of their range, so the shift isn't given as a value."]}, "run_times": {"this_property": ["r²SCAN+rVV10 single point with electric field gradients (10 atoms, 1,440 k-points): 3.1 min on 4 vCPUs (Intel Xeon).", "r²SCAN+rVV10 single point with electric field gradients on a coarser k-mesh as a check (10 atoms, 648 k-points): 84 s on 4 vCPUs (Intel Xeon).", "r²SCAN+rVV10 single point (10 atoms, 300 k-points): 79 s on 4 vCPUs (Intel Xeon).", "Together these used 23 vCPU-minutes."]}}